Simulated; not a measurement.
{"formula": "Mn2Zn6Ga", "space_group": "Fmmm", "property": "magnetic moments under pressure", "method": {"name": "r²SCAN, from cells of slightly less and more volume with the shape and atoms relaxed, at 0 K", "program": "dft", "known_error": "In our tests of r²SCAN on three strongly magnetic metals, the net moment's fall with pressure was within 12% of the measured one in two of them, but three times too small in YFe₂, and in 29 crystals whose d ln m/d ln V was 1 or more, another meta-GGA found no magnetic order in half, and typically differed by a factor of two in the rest."}, "notes": ["The remaining notes are on the crystal's structure and ground state.", "r²SCAN can give a metal moments that are too large, or that the real one lacks, and can choose the wrong order."], "structure": {"cell": {"a": 3.807, "b": 11.584, "c": 11.511}, "sites": [["Mn", "8h", 0, 0.3389, 0], ["Zn", "8i", 0, 0, 0.3288], ["Zn", "16m", 0, 0.169, 0.1665], ["Ga", "4a", 0, 0, 0]], "relaxed_in": "r²SCAN", "starting_structure": "a calculated one from the Alexandria database"}, "values": {"log_moment_slope_with_log_volume": 0.79, "hydrostatic_bulk_modulus_GPa": 89.8}, "ground_state": {"method": "r²SCAN", "program": "dft", "energy_above_hull_meV_per_atom": 35, "magnetic_order": "antiferromagnetic"}, "notes_on_the_results": {"notes": ["With 2% less and more volume (steps of 0.02 in ln V), and the shape and atoms relaxed, in the same magnetic order, the pressure changes by +1.89 and −1.71 GPa, which is a bulk modulus of 89.8 GPa. Each 1% of volume changes a by 0.36%, b by 0.35% and c by 0.29%.", "The integral of the spin density's size, which is 0.91 μB per atom, changes by −1.62% when squeezed and by +1.54% when stretched, so d ln m/d ln V is 0.79."]}, "run_times": {"this_property": ["r²SCAN relaxation in a fixed cell, 8 runs (18 atoms, 324 k-points, spin-polarised): from 21 s (3 steps) to 62 s (4 steps) on 16 vCPUs, summing to 5.0 min."]}}